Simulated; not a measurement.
{"formula": "Sn2GeSi", "space_group": "I-42d", "property": "second-order optical susceptibility", "method": {"name": "r²SCAN perturbation theory to third order, for the electrons at low frequency with the ions held", "program": "The DFT code, with our own scripts for the figures over directions", "known_error": "The error of these figures isn't known, since our tests against measurement counted no such run."}, "notes": ["The response has local fields but no excitons, and keeps r²SCAN's own gap, which is about 0.3 eV on its k-mesh, though a mesh can miss the band edges.", "A direction in square brackets is a lattice vector's.", "If spin–orbit coupling, which this response leaves out, makes the real gap narrower than r²SCAN's is without it, the electrons' response is probably larger, and if it closes or inverts the gap these values don't hold.", "The remaining notes are on the crystal's structure and ground state.", "The ground state's two gaps alone don't show whether spin–orbit coupling has inverted the bands.", "With spin–orbit coupling a gap in r²SCAN is usually too narrow, unless the bands are inverted, so it needn't be nearer the real one than the gap without."], "caution": "Some of these results are doubtful; see the notes after them.", "values": {"powder_d_pm_per_V": null, "largest_d_with_pump_and_harmonic_polarised_alike_pm_per_V": null}, "structure": {"cell": {"a": 6.071, "c": 12.134}, "sites": [["Sn", "8d", 0.2558, 0.25, 0.125], ["Ge", "4a", 0, 0, 0], ["Si", "4b", 0, 0, 0.5]], "relaxed_in": "r²SCAN", "starting_structure": "a calculated one from the Alexandria database"}, "ground_state": {"method": "r²SCAN", "program": "dft", "energy_above_hull_meV_per_atom": 91, "magnetic_order": "none"}, "notes_on_the_results": {"notes": ["This run failed a check, so its figures are only in these notes, as calculated, and aren't given as values. In r²SCAN the least direct gap is only 0.31 eV, under our limit of 0.7 eV, below which a response of third order depends strongly on the gap, and may not be converged.", "d = χ⁽²⁾/2 in pm/V, with x, y and z along a, b and c: d₁₄ = −68.5, and symmetry gives the rest.", "Kurtz and Perry's root mean square over orientations, as for a powder, is 57.9 pm/V. With the pump and its harmonic polarised alike, d reaches 79.1 pm/V, along [221].", "The electrons' refractive index at low frequency is 4.211 for light polarised across c and 4.223 along it. Miller's ratio, the powder's d over the cube of the mean susceptibility of 16.8, is 0.012 pm/V. The run bounds its own numerical error at 0.07 pm/V in an entry of d.", "The remaining notes are on the crystal's structure and ground state.", "In r²SCAN, a gap as narrow as this crystal's is often half the real one, or less."]}, "run_times": {"this_property": ["r²SCAN DFPT Raman tensors and χ⁽²⁾ with their ground state (8 atoms, 4×4×4 k-mesh, 9×9×9 k-mesh for the density and further k-points of its own for the field's response): 18 min on 16 vCPUs (AMD EPYC)."]}}